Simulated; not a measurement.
{"formula": "Na4RuH6", "space_group": "R-3c", "property": "band gap", "method": {"name": "HSE06, without phonons or spin–orbit coupling, but for the values that name the coupling", "program": "dft"}, "notes": ["If this gap lies between the filled and the empty d levels of Ru, excitations within that shell can absorb light far below it.", "Coordinates of k are in the reciprocal axes of the conventional cell."], "structure": {"cell": {"a": 9.044, "c": 11.267}, "sites": [["Na", "6a", 0, 0, 0.25], ["Na", "18e", 0.3803, 0, 0.25], ["Ru", "6b", 0, 0, 0], ["H", "36f", 0.0307, 0.1705, 0.4115]], "relaxed_in": "r²SCAN", "starting_structure": "a calculated one from the Materials Project"}, "values": {"band_gap_eV": 3.42, "gap_type": "indirect, but nearly direct", "valence_top_at": "zone-boundary point k = (0, 0.5, 1)", "conduction_bottom_at": "Γ", "least_direct_gap_eV": 3.45, "least_direct_gap_at": "Γ", "band_gap_with_spin_orbit_eV": 3.35}, "ground_state": {"method": "r²SCAN", "program": "dft", "energy_above_hull_meV_per_atom": 0, "band_gap_eV": 2.4, "magnetic_order": "none"}, "notes_on_the_results": {"notes": ["The gap with spin–orbit coupling is HSE06's, less the 0.07 eV that the coupling takes from the gap in r²SCAN on this structure."], "on_the_method": {"known_error": "In our tests on 13 compounds of Ru, Rh or Os without moments, to which it gave under 2.3 eV, HSE06's gap was always wider than the measured one, by 0.35 eV on average."}}, "run_times": {"this_property": ["HSE06 single point (22 atoms, 32 k-points): 13 s on 16 vCPUs (AMD EPYC).", "r²SCAN+SOC single point with band energies (22 atoms, 32 k-points, with a search for the band edges over many further k-points): 10 s on 16 vCPUs (AMD EPYC).", "Together these used 6.1 vCPU-minutes.", "Of these, the runs added for a study of the band edges with spin–orbit coupling (methods run: r²SCAN+SOC) used 2.7 vCPU-minutes.", "A calculation may also rest on runs that weren't added for it."]}}